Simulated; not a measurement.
{"formula": "NaLiMnCl4", "space_group": "Imma", "property": "Bader charges", "method": {"name": "r²SCAN+U (U = 1.7 eV on Mn), with Bader's analysis of the density", "program": "our DFT code", "known_error": "In our tests on over 100 crystals, our DFT code's and VASP's mean charges of an element differed by 0.01 e in the median, and by about 0.3 e at most, in perchlorates, where our DFT code's match a calculation with all the electrons."}, "notes": ["A Bader charge is not an oxidation state: in a salt it's usually smaller, and in an alloy it also counts how the atoms share the space.", "Our own script averages the atoms' charges, and gives any maximum of the density on a bond between two like atoms of a non-metal or metalloid to those atoms.", "The remaining notes are on the crystal's structure and ground state.", "In our tests on five chlorides and bromides, the gap in r²SCAN with a U was up to 1.5 eV too narrow.", "r²SCAN+U can choose the wrong magnetic order, or give one to a crystal that really has none."], "values": {"mean_charges_e": {"Na": 0.87, "Li": 0.91, "Mn": 1.46, "Cl": -0.81}, "mean_basin_volumes_Å3": {"Na": 8.6, "Li": 4.0, "Mn": 11.6, "Cl": 33.0}}, "structure": {"cell": {"a": 7.601, "b": 7.638, "c": 10.832}, "sites": [["Na", "4c", 0.25, 0.25, 0.25], ["Li", "4e", 0, 0.25, 0.6396], ["Mn", "4a", 0, 0, 0], ["Cl", "8h", 0, 0.0007, 0.7689], ["Cl", "8i", 0.2338, 0.25, 0.9963]], "relaxed_in": "r²SCAN+U (U = 1.7 eV on Mn)", "starting_structure": "a calculated one from the Alexandria database"}, "ground_state": {"method": "r²SCAN+U", "program": "our DFT code", "energy_above_hull_meV_per_atom": 15, "magnetic_order": "antiferromagnetic"}, "run_times": {"this_property": ["Our DFT code, r²SCAN+U single point with Bader charges (28 atoms, 64 k-points, spin-polarised): 32 s on 16 vCPUs (Intel Xeon)."]}}